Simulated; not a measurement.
{"formula": "Sr3WO6", "space_group": "P2_1/c", "property": "point defect", "of": {"defect": "La on Sr's site", "site": ["Sr", "2a", 0, 0, 0]}, "method": {"name": "HSE06 supercell at one k-point, with the atoms held where r²SCAN left them after a search in PBEsol, and corrected for its size", "program": "VASP 6.6.1, with our DFT code for the band gap and the permittivities, and pydefect 0.10.1 for the correction"}, "notes": ["Charges from +1 to −1 were calculated, in a supercell of 80 atoms whose images lie 11.6 Å apart. There, at one mean-value k-point, away from Γ, VASP relaxed eleven defect structures with PBEsol, and then, with r²SCAN, the best at each charge that the defect held. A relaxation stops, often at its first step in the second functional, once it is predicted to gain under 4 meV more in the first or 8 meV in the second, and that gain is counted. One that runs out of steps may have up to 50 meV left. The size correction (after Kumagai and Oba) uses a static permittivity of 18 to 25 by axis. Of two sites it is on the one that is lowest at a charge of +1, by 0.03 eV in PBEsol. Its other charges were started only there, and on another site its levels may differ.", "Only the nearest neighbours are listed, so longer bonds may be left out.", "In such a compound of W, HSE06's gap may be too wide as well as too narrow, and the levels' depths err with it.", "The remaining notes are on the crystal's structure and ground state.", "In a wide-gap oxide of Ti, V, Nb, Ta, Mo or W, the gap in r²SCAN is typically 0 to 15% below the measured edge of absorption, by our tests."], "caution": "Some of these results are doubtful; see the notes after them.", "values": {"host_band_gap_eV": 4.53, "stable_charges": [1, 0], "further_charges_may_be_stable": true, "transition_levels": [{"charges": "+1/0", "above_valence_band_eV": null, "below_conduction_band_eV": null}]}, "structure": {"cell": {"a": 5.821, "b": 6.07, "c": 10.18, "beta": 124.89}, "sites": [["Sr", "2a", 0, 0, 0], ["Sr", "4e", 0.2314, 0.0519, 0.7454], ["W", "2d", 0.5, 0, 0.5], ["O", "4e", 0.1858, 0.1731, 0.4552], ["O", "4e", 0.2697, 0.7371, 0.4355], ["O", "4e", 0.385, 0.0467, 0.2828]], "relaxed_in": "r²SCAN", "starting_structure": "a calculated one from the Materials Project"}, "ground_state": {"method": "r²SCAN", "program": "our DFT code", "energy_above_hull_meV_per_atom": 6, "magnetic_order": "none"}, "notes_on_the_results": {"notes": ["VASP then ran HSE06 on two of the defect's structures and on the perfect cell, with the atoms held. Those are the states that were stable in r²SCAN or might become so, with any other spin that lay lowest in PBEsol but that neither of the two could hold, and the hybrid hasn't tested any other charge. The valence-band top is the perfect cell's highest level, moved by r²SCAN's step from its k-point to the true top, and the gap of 4.5 eV is HSE06's by our DFT code. These values leave out spin–orbit coupling, which narrows the ground state's gap by 0.05 eV.", "As the Fermi level rises through the gap, the defect's charge goes from +1 to 0. (+1/0) isn't settled: at a charge of 0, the study in r²SCAN, with self-interaction taken out, traps its electron, and the hybrid binds it less than that study does, and by under 0.6 eV if at all, on a structure from that study. It isn't known whether the defect can turn negative.", "Counting from the valence-band top, the study from r²SCAN's energies, in the same gap, has (+1/0) at 3.50 eV. That study's energy at a charge of 0 isn't plain r²SCAN's, whose self-interaction tends to spread a carrier. The trapped electron's energy is taken from its orbital, as calculated in the same structure without that carrier.", "At a charge of +1, it has 6 O at 2.37 to 2.41 Å, where Sr had 6 O at 2.42 to 2.48 Å.", "With self-interaction taken out, the study in r²SCAN traps an electron 1.03 eV from the conduction-band bottom, at a charge of 0. Methods can differ by half an eV or more on such a carrier, even on one structure.", "Where La has a partly filled d or f shell, its levels are less sure, since its structures and spins come from semilocal functionals, and a hybrid too can misplace such a shell. At a charge of −1 the extra electrons spread widely from each of the search's usual starting structures that settled in PBEsol, whose conduction band lies too low. So four distorted starting structures were relaxed again at a k-point where that band lies 0.09 eV higher. None gave a settled structure with those electrons localised in the gap. A DX centre isn't ruled out.", "These further numbers aren't settled. A state at a charge of 0 isn't counted, since a carrier is bound less than in r²SCAN with its self-interaction taken out. If it is counted, then by HSE06's own states, at +1 and 0, (+1/0) lies 0.20 eV below the conduction-band bottom.", "No starting structure put a second electron into the first one's distortion, so a state with two may lie lower than any here, which would deepen its level or add one.", "The remaining notes are on the crystal's structure and ground state.", "The crystal lies 6 meV per atom above another structure of this formula, one from the Materials Project in space group P1."], "on_the_method": {"known_error": "Twenty donors' levels were 0.13 eV from measured ones on average, but the eight deeper than 0.1 eV were 0.3 off and the worst 1.2."}}, "run_times": {"this_property": ["Our DFT code, r²SCAN single point (20 atoms, 36 k-points): 14 s on 4 vCPUs (AMD EPYC).", "Our DFT code, HSE06 single point with band energies (20 atoms, 24 k-points, bands at 5 k-points): 94 s on 16 vCPUs (AMD EPYC).", "Our DFT code, r²SCAN single point with band energies (20 atoms, 64 k-points, bands at 4 k-points): 21 s on 4 vCPUs (AMD EPYC).", "Our DFT code, r²SCAN DFPT Γ-point phonons, permittivity and Born charges with their ground state (20 atoms, 36 k-points, further k-points of its own for the field's response): 51 s on 16 vCPUs (AMD EPYC).", "pydefect, finite-size charge corrections, 20 runs: 2 to 3 s each on 4 vCPUs, summing to 44 s.", "Its runs, timed or not, include those on the perfect crystal, and the semilocal search for the defect's structures."]}}